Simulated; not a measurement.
{"formula": "Rb2NaHoF6", "space_group": "I4/m", "property": "Seebeck coefficient against doping and temperature", "of": {"carriers": "holes"}, "method": {"name": "Boltzmann equation at a constant relaxation time, on r²SCAN's bands with spin–orbit coupling", "program": "VASP 6.6.1 and BoltzTraP2 26.3.1", "known_error": "In our only tests with gaps over 1 eV in r²SCAN, on three oxides and TiCoSb, whose gaps reach 2.2 eV, it fell short of all 14 measured coefficients, typically by a third."}, "notes": ["The bands are VASP's, with its own PAW files, since our DFT code can't give spin–orbit coupling with the PAW files that we made to hold 4f in the core. So their gap without the coupling can differ from the ground state's.", "BoltzTraP2 interpolated the bands from 84 k-points that symmetry leaves distinct, and misses further points near the edges by about 1 meV.", "Each mass is that of one parabolic band with as many holes and the same conductivity or Seebeck coefficient.", "The values without an axis are for grains of all orientations side by side.", "While one sign of carrier conducts, the coefficient depends on how the relaxation time changes with energy, and not on its length. The second set of values has scattering in proportion to the density of states, which in doped crystals missed measurements by more, nearly always falling short, and sometimes had the wrong sign.", "Doping only moves the Fermi level in the static crystal's bands, which is crude at 10²¹ per cm³. Phonon drag and polarons are left out, and whether the crystal can be so doped or so heated isn't calculated.", "The remaining notes are on the crystal's structure and ground state.", "Ho is calculated as trivalent, with its 4f electrons held in the core, so their moment and levels are left out. Its PAW file is pslibrary's, regenerated with an added f projector that was set by agreement with VASP.", "The gap in r²SCAN is usually too narrow, but the 4f levels that are left out, above all Pr's and Tb's, can really lie inside a wide gap, and make the real one narrower still."], "caution": "Some of these results are doubtful; see the notes after them.", "structure": {"cell": {"a": 6.21, "c": 8.842}, "sites": [["Rb", "4d", 0, 0.5, 0.25], ["Na", "2a", 0, 0, 0], ["Ho", "2b", 0, 0, 0.5], ["F", "4e", 0, 0, 0.2569], ["F", "8h", 0.2311, 0.2824, 0]], "relaxed_in": "r²SCAN", "starting_structure": "a calculated one from the Materials Project"}, "values": {"net_doping_per_cm3": [1e+18, 1e+19, 1e+20, 1e+21], "seebeck_coefficient_microvolt_per_K": {"300 K": [845, 647, 448, 248], "600 K": [892, 693, 495, 296], "900 K": [924, 726, 527, 329]}, "seebeck_coefficient_with_scattering_by_density_of_states_microvolt_per_K": {"300 K": [826, 628, 430, 230], "600 K": [875, 676, 478, 279], "900 K": [911, 713, 515, 316]}, "seebeck_coefficient_by_axis_microvolt_per_K": {"a": {"300 K": [844, 646, 447, 247], "600 K": [890, 692, 494, 295], "900 K": [923, 725, 527, 328]}, "c": {"300 K": [848, 649, 451, 252], "600 K": [894, 696, 497, 298], "900 K": [925, 726, 528, 329]}}, "conductivity_over_relaxation_time_1e18_per_ohm_m_s": {"300 K": [0.0034, 0.034, 0.34, 3.4], "600 K": [0.0023, 0.023, 0.23, 2.2], "900 K": [0.0017, 0.017, 0.17, 1.6]}, "conductivity_over_relaxation_time_by_axis_1e18_per_ohm_m_s": {"a": {"300 K": [0.0034, 0.035, 0.34, 3.4], "600 K": [0.0023, 0.023, 0.23, 2.2], "900 K": [0.0016, 0.016, 0.16, 1.6]}, "c": {"300 K": [0.0034, 0.034, 0.34, 3.3], "600 K": [0.0023, 0.023, 0.23, 2.3], "900 K": [0.0017, 0.017, 0.17, 1.7]}}, "fermi_level_below_the_valence_band_top_eV": {"300 K": [-0.2, -0.14, -0.08, -0.02], "600 K": [-0.45, -0.33, -0.21, -0.09], "900 K": [-0.72, -0.54, -0.36, -0.18]}, "conductivity_mass_in_electron_masses": {"300 K": [8.2, 8.2, 8.2, 8.4], "600 K": [12, 12, 12, 13], "900 K": [17, 17, 17, 17]}, "seebeck_mass_in_electron_masses": {"300 K": [15, 15, 15, 14], "600 K": [11, 11, 11, 11], "900 K": [9.3, 9.3, 9.3, 9.2]}, "highest_power_factor_over_relaxation_time_1e10_W_per_m_K2_s": {"300 K": 21, "600 K": 20, "900 K": 18}, "doping_at_that_power_factor_per_cm3": {"300 K": 1e+21, "600 K": 1e+21, "900 K": 1e+21}, "seebeck_coefficient_at_that_power_factor_microvolt_per_K": {"300 K": 248, "600 K": 296, "900 K": 329}, "gap_of_these_bands_eV": 7.64}, "ground_state": {"method": "r²SCAN", "program": "our DFT code", "energy_above_hull_meV_per_atom": 0, "magnetic_order_without_4f_moments": "none"}, "notes_on_the_results": {"notes": ["The holes are so heavy that they may hop rather than move in bands, which the calculation assumes.", "The bands have a gap of 7.64 eV, against a gap of 7.64 eV without spin–orbit coupling. The 4f electrons of Ho are held in the core. That leaves out their moments, which would scatter the carriers, and their levels, which may lie in the gap and trap them.", "Within 0.3 eV of their top, the valence bands have maxima at Γ (one valley, shared by 2 bands), at the zone-boundary point k = (0, 0, 1) (one valley, 0.01 eV lower), at Γ (one valley, 0.04 eV lower), at Γ (one valley, shared by 2 bands, 0.08 eV lower) and further off at other points. Here k is in the reciprocal axes of the conventional cell. Valleys with a barrier of under 15 meV between them count as one.", "The highest power factor is sought among the dopings of 10¹⁷ to 10²¹ per cm³ that give the coefficient the carriers' own sign, and leave the Fermi level within 0.5 eV of the gap. At 300, 600 and 900 K it is still rising at one of those limits."]}, "run_times": {"this_property": ["VASP, r²SCAN single point, 2 runs (10 atoms): 2.0 min (3×3×3 k-mesh, light settings) and 4.8 min (5×5×5 k-mesh) on 4 vCPUs (AMD EPYC).", "VASP, r²SCAN single point with band energies (10 atoms, 4×4×4 k-mesh, bands at 89 k-points): 3.5 min on 16 vCPUs (AMD EPYC).", "VASP, r²SCAN+SOC single point with band energies, 3 runs (10 atoms, 4×4×4 k-mesh): from 19 min (bands at 24 k-points) to 24 min (bands at 56 k-points) on 16 vCPUs (AMD EPYC), summing to 65 min.", "BoltzTraP2, band interpolation and Boltzmann transport (10 atoms, 16 bands, 84 irreducible k-points): 8 s on 4 vCPUs (Intel Xeon).", "BoltzTraP2, band interpolation and search for valleys (10 atoms, 16 bands, 84 irreducible k-points): 2 s on 4 vCPUs (Intel Xeon).", "Together these used 19 vCPU-hours."]}}